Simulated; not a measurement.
{"formula": "C14H16MnN2O6", "space_group": "P2_1/c", "property": "one free layer's structure and bands, and the energy to peel it off the crystal", "method": {"name": "r²SCAN+rVV10, with HSE06 for the gap that is marked so", "program": "dft", "known_error": "Layers with moments or a Hubbard U are all but untested against measurement, and in our tests of r²SCAN+rVV10 on others its exfoliation energies lay within the wide scatter of measurements for three crystals and 35% under the one measurement for a fourth, the gaps of 11 monolayers were on average a fifth narrower than tunnelling spectra give on a substrate (which itself narrows them), and the ionisation energies of three dichalcogenides were within 0.15 eV of the usual values on a substrate, so that with the narrow gaps their affinities came out 0.4 to 0.6 eV too large, while wide-gap BN's ionisation energy was 1.5 eV too small. Those tests were all without HSE06."}, "notes": ["Energies are for each Å² that the layer has in the crystal.", "The layers touch through hydrogen atoms and may be held by hydrogen bonds, which hold none of the crystals in our tests.", "The layer's values leave out spin–orbit coupling.", "The free layer keeps the order of spins that it has within the crystal, and no other was tried.", "The shortest contact between the crystal's layers is H–O.", "The layer was relaxed with about 14 Å of vacuum between its images, keeping its symmetry, and wasn't tested for distortions or unstable vibrations. Its cell is converged to about 0.3% by its stress, with any steps made between relaxations in fixed cells.", "The space group and the ground state are the bulk crystal's, as are the sizes of the errors in the later notes, though their warnings about the method hold for the layer too.", "The remaining notes are on the crystal's structure and ground state.", "Without a U, the gap in r²SCAN+rVV10 of a compound with moments on an open d shell can be several times too narrow.", "r²SCAN+rVV10 can choose the wrong magnetic order, or give one to a crystal that really has none."], "caution": "Some of these results are doubtful; see the notes after them.", "structure": {"free_layer": {"layer_group_in_its_standard_setting": "p2_1/b11", "cell": {"a": 7.816, "b": 15.475, "gamma": 90.0}, "columns": ["element", "x", "y", "height_Å", "moment_within_its_sphere_μB"], "atoms": [["N", 0.0981, 0.1211, -1.03, 0.01], ["N", 0.4019, 0.6211, -1.03, 0.01], ["N", 0.5981, 0.3789, 1.03, 0.01], ["N", 0.9019, 0.8789, 1.03, 0.01], ["H", 0.1126, 0.683, -3.312, 0.0], ["H", 0.3874, 0.183, -3.312, 0.0], ["H", 0.2342, 0.8281, -2.734, 0.0], ["H", 0.2658, 0.3281, -2.734, 0.0], ["H", 0.591, 0.4915, -2.655, 0.0], ["H", 0.909, 0.9915, -2.655, 0.0], ["H", 0.2265, 0.553, -2.145, 0.0], ["H", 0.2735, 0.053, -2.145, 0.0], ["H", 0.5206, 0.8986, -1.75, 0.0], ["H", 0.9794, 0.3986, -1.75, 0.0], ["H", 0.7472, 0.5053, -1.673, 0.0], ["H", 0.7528, 0.0053, -1.673, 0.0], ["H", 0.6001, 0.8505, -0.277, 0.0], ["H", 0.8999, 0.3505, -0.277, 0.0], ["H", 0.0644, 0.8005, -0.046, 0.0], ["H", 0.4356, 0.3005, -0.046, 0.0], ["H", 0.5644, 0.6995, 0.046, 0.0], ["H", 0.9356, 0.1995, 0.046, 0.0], ["H", 0.1001, 0.6495, 0.277, 0.0], ["H", 0.3999, 0.1495, 0.277, 0.0], ["H", 0.2472, 0.9947, 1.673, 0.0], ["H", 0.2528, 0.4947, 1.673, 0.0], ["H", 0.0206, 0.6014, 1.75, 0.0], ["H", 0.4794, 0.1014, 1.75, 0.0], ["H", 0.7265, 0.947, 2.145, 0.0], ["H", 0.7735, 0.447, 2.145, 0.0], ["H", 0.091, 0.0085, 2.655, 0.0], ["H", 0.409, 0.5085, 2.655, 0.0], ["H", 0.7342, 0.6719, 2.734, 0.0], ["H", 0.7658, 0.1719, 2.734, 0.0], ["H", 0.6126, 0.817, 3.312, 0.0], ["H", 0.8874, 0.317, 3.312, 0.0], ["Mn", 0.0, 0.0, 0.0, 4.17], ["Mn", 0.5, 0.5, 0.0, 4.17], ["C", 0.2147, 0.6896, -2.588, 0.0], ["C", 0.2853, 0.1896, -2.588, 0.0], ["C", 0.2182, 0.2698, -2.266, 0.0], ["C", 0.2818, 0.7698, -2.266, 0.0], ["C", 0.2221, 0.1167, -1.95, 0.0], ["C", 0.2779, 0.6167, -1.95, 0.0], ["C", 0.0897, 0.2756, -1.3, 0.0], ["C", 0.4103, 0.7756, -1.3, 0.0], ["C", 0.0146, 0.3604, -0.874, 0.0], ["C", 0.4854, 0.8605, -0.874, 0.0], ["C", 0.0348, 0.199, -0.713, 0.0], ["C", 0.4652, 0.699, -0.713, 0.0], ["C", 0.1429, 0.4148, -0.081, 0.0], ["C", 0.3571, 0.9149, -0.081, 0.0], ["C", 0.6429, 0.0852, 0.081, 0.0], ["C", 0.8571, 0.5852, 0.081, 0.0], ["C", 0.5348, 0.301, 0.713, 0.0], ["C", 0.9652, 0.801, 0.713, 0.0], ["C", 0.5146, 0.1396, 0.874, 0.0], ["C", 0.9854, 0.6396, 0.874, 0.0], ["C", 0.5897, 0.2244, 1.3, 0.0], ["C", 0.9103, 0.7244, 1.3, 0.0], ["C", 0.7221, 0.3833, 1.95, 0.0], ["C", 0.7779, 0.8833, 1.95, 0.0], ["C", 0.7182, 0.2302, 2.266, 0.0], ["C", 0.7818, 0.7302, 2.266, 0.0], ["C", 0.7147, 0.8104, 2.588, 0.0], ["C", 0.7853, 0.3104, 2.588, 0.0], ["O", 0.6436, 0.4678, -1.867, 0.01], ["O", 0.8564, 0.9677, -1.867, 0.01], ["O", 0.6054, 0.063, -1.085, 0.0], ["O", 0.8946, 0.563, -1.085, 0.0], ["O", 0.219, 0.9332, -0.686, 0.02], ["O", 0.281, 0.4332, -0.686, 0.02], ["O", 0.719, 0.5668, 0.686, 0.02], ["O", 0.781, 0.0668, 0.686, 0.02], ["O", 0.1054, 0.437, 1.085, 0.0], ["O", 0.3946, 0.937, 1.085, 0.0], ["O", 0.1436, 0.0322, 1.867, 0.01], ["O", 0.3564, 0.5322, 1.867, 0.01]], "relaxed_in": "r²SCAN+rVV10"}, "bulk_crystal": {"cell": {"a": 9.193, "b": 8.49, "c": 11.114, "beta": 124.5}, "sites": [["N", "4e", 0.2694, 0.0688, 0.0575], ["H", "4e", 0.0209, 0.1588, 0.2055], ["H", "4e", 0.0903, -0.0085, 0.2908], ["H", "4e", 0.1751, 0.0469, 0.6357], ["H", "4e", 0.1668, 0.1742, 0.8582], ["H", "4e", 0.2714, 0.7039, 0.3365], ["H", "4e", 0.3025, 0.0409, 0.563], ["H", "4e", 0.394, 0.5319, 0.7613], ["H", "4e", 0.4567, 0.2295, 0.4194], ["Mn", "2a", 0, 0, 0], ["C", "4e", 0.1428, 0.664, 0.0215], ["C", "4e", 0.2599, 0.5289, 0.1201], ["C", "4e", 0.287, 0.151, 0.964], ["C", "4e", 0.4, 0.666, 0.3657], ["C", "4e", 0.4161, 0.5791, 0.267], ["C", "4e", 0.4149, 0.0349, 0.1891], ["C", "4e", 0.4496, 0.2034, -0.0011], ["O", "4e", 0.0909, 0.0642, 0.2217], ["O", "4e", 0.093, 0.6622, 0.8897], ["O", "4e", 0.0995, 0.733, 0.5769]], "relaxed_in": "r²SCAN+rVV10", "starting_structure": "a measured one from the Crystallography Open Database"}}, "values": {"exfoliation_energy_meV_per_Å2": 21.5, "exfoliation_energy_meV_per_atom": 35, "exfoliation_energy_without_relaxing_the_layer_meV_per_Å2": 30.3, "layer_band_gap_eV": 1.75, "layer_gap_is_direct": true, "layer_least_direct_gap_within_one_spin_eV": 1.83, "layer_valence_top_at": "Γ", "layer_conduction_bottom_at": "Γ", "layer_band_gap_hse06_eV": 3.4, "layer_ionisation_energy_eV": 3.61, "layer_electron_affinity_eV": 1.86, "layer_magnetic_order": "ferromagnetic", "layer_net_moment_μB_per_formula_unit": 5.0, "layer_thickness_between_outermost_nuclei_Å": 6.62, "layer_strain_when_freed_percent": {"least": -7.9, "greatest": 2.0}, "layer_spacing_in_the_crystal_Å": 5.55, "shortest_contact_between_layers_Å": 1.7}, "ground_state": {"method": "r²SCAN+rVV10", "program": "dft", "energy_above_hull_meV_per_atom": 150, "magnetic_order": "ferromagnetic", "kind_of_order_is_decided_in_this_method": false}, "notes_on_the_results": {"notes": ["The layer changes its shape when it's freed, with atoms moving by up to 1.3 Å.", "The edges of the layer's gap belong to opposite spins.", "Where the edges lie is less sure than the gap, since other valleys may come close.", "In HSE06, by the DFT code, at the same positions and without spin–orbit coupling, the layer's gap is 3.40 eV. The crystal's gap in HSE06 is 3.36 eV.", "The remaining notes are on the crystal's structure and ground state.", "The magnetic order is undecided, since the lowest states are too close to rank with confidence."]}, "run_times": {"this_property": ["r²SCAN+rVV10 single point, 9 runs (78 atoms, spin-polarised): from 13 s (30 k-points) to 44 s (6 k-points, cell with vacuum) on 16 vCPUs (AMD EPYC), summing to 4.0 min.", "r²SCAN+rVV10 relaxation in a fixed cell, 10 runs (78 atoms, spin-polarised): from 68 s (6 k-points, cell with vacuum, 9 steps) to 3.0 min (6 k-points, cell with vacuum, 18 steps) on 16 vCPUs (AMD EPYC), summing to 18 min.", "r²SCAN+rVV10 single point with band energies, 2 runs (78 atoms, 6 k-points, spin-polarised, cell with vacuum): 87 s (bands at 19 k-points) and 2.4 min (bands at 38 k-points) on 16 vCPUs (AMD EPYC).", "HSE06 single point with band energies, 2 runs (78 atoms, spin-polarised): 45 s (12 k-points, bands at 1 k-point) and 3.3 min (4 k-points, bands at 2 k-points, cell with vacuum) on 32 vCPUs.", "Together these used 8.9 vCPU-hours."]}}